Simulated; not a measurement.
{"formula": "YWN3", "space_group": "R3c", "property": "band gap", "method": {"name": "HSE06, without phonons or spin–orbit coupling, but for the values that name the coupling", "program": "dft", "known_error": "In our tests on 150 semiconductors to which it gave 1 to 4 eV, HSE06 missed the measured gap by 0.3 eV on average, and was up to about 1 eV too narrow in ionic ones."}, "notes": ["HSE06's band edges were sought on its k-mesh, at points where the ground state's bands lie at or near their edges, and where its own levels pointed to a narrower gap. So a place that symmetry doesn't fix is usually taken from those bands, and is only rough.", "The change that spin–orbit coupling makes to the gap is from HSE06 made self-consistent with it.", "In our tests on 16 gaps under 4 eV, HSE06 with the coupling was 0.2 eV narrower than measured on average, and it can be 1 eV narrower in an ionic crystal.", "Coordinates of k are in the reciprocal axes of the conventional cell."], "caution": "The crystal's structure or ground state is in some doubt; see the notes after the results.", "values": {"band_gap_eV": 2.51, "gap_type": "indirect", "valence_top_at": "near k = (0.14, 0.43, 1)", "conduction_bottom_at": "near k = (0.34, 0.34, 0)", "least_direct_gap_eV": 2.6, "least_direct_gap_at": "near k = (0.37, 0.37, 0)", "band_gap_with_spin_orbit_eV": 2.34, "least_direct_gap_with_spin_orbit_eV": 2.42}, "structure": {"cell": {"a": 5.544, "c": 13.78}, "sites": [["Y", "6a", 0, 0, 0], ["W", "6a", 0, 0, 0.2412], ["N", "18b", 0.0857, 0.3364, 0.3018]], "relaxed_in": "r²SCAN", "starting_structure": "a calculated one from the Materials Project"}, "ground_state": {"method": "r²SCAN", "program": "dft", "energy_above_hull_meV_per_atom": 46, "band_gap_eV": 1.89, "band_gap_with_spin_orbit_eV": 1.72, "magnetic_order": "none"}, "notes_on_the_results": {"notes": ["At their nearest, the two edges' k-points lie 0.20 Å⁻¹ apart.", "The remaining notes are on the crystal's structure and ground state.", "The crystal lies 46 meV per atom above another structure of this formula, one from our own calculations in space group Pnma."]}, "run_times": {"this_property": ["HSE06 single point with band energies, 2 runs (10 atoms): 13 s (3×3×3 k-mesh, bands at 4 k-points) and 17 s (4×4×4 k-mesh, bands at 5 k-points) on 16 vCPUs (AMD EPYC).", "HSE06+SOC single point with band energies (10 atoms, 3×3×3 k-mesh, bands at 4 k-points): 77 s on 16 vCPUs (AMD EPYC).", "Together these used 29 vCPU-minutes."]}}